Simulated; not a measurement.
{"formula": "SrGa4Te7", "space_group": "Pmn2_1", "property": "spin–orbit splittings at the band edges", "method": {"name": "r²SCAN with spin–orbit coupling", "program": "dft", "known_error": "In our tests on 11 semiconductors with no atom heavier than tellurium, r²SCAN's split-off energies were typically 5% under the measured ones (in Carrier and Wei, arXiv:cond-mat/0403409), while its gaps are usually too narrow, and its spin splittings have had only one test against measurement (Sakano et al., arXiv:1205.3005)."}, "notes": ["The bands, and so the gap, were made self-consistent with spin–orbit coupling, with no atom moved.", "Coordinates of k are in the reciprocal axes of the conventional cell.", "The remaining notes are on the crystal's structure and ground state.", "The gap in r²SCAN+rVV10 is typically 20 to 30% too narrow, by our tests.", "With spin–orbit coupling a gap in r²SCAN+rVV10 is usually too narrow, so it needn't be nearer the real one than the gap without."], "caution": "The crystal's structure or ground state is in some doubt; see the notes after the results.", "values": {"r²SCAN_gap_without_the_coupling_eV": 1.47, "r²SCAN_gap_with_the_coupling_eV": 1.3, "valence_top_at": "Γ", "conduction_bottom_at": "near k = (0, 0.12, 0)", "valence_spin_splitting_meV": 0, "valence_spin_splitting_coefficient_α_eV_Å": 0.09, "conduction_spin_splitting_meV": 28}, "structure": {"cell": {"a": 16.67, "b": 7.031, "c": 6.813}, "sites": [["Sr", "2a", 0, 0.1027, 0], ["Ga", "4b", 0.1224, 0.6558, 0.2625], ["Ga", "4b", 0.2502, 0.8311, 0.7729], ["Te", "2a", 0, 0.8406, 0.4113], ["Te", "4b", 0.1118, 0.6997, 0.883], ["Te", "4b", 0.1126, 0.3046, 0.3808], ["Te", "4b", 0.2398, 0.1925, 0.882]], "relaxed_in": "r²SCAN+rVV10", "starting_structure": "a guess, made by putting other elements into a known structure and scaling its cell"}, "ground_state": {"method": "r²SCAN+rVV10", "program": "dft", "energy_above_hull_meV_per_atom": 52, "magnetic_order": "none"}, "notes_on_the_results": {"notes": ["Without the coupling, neither edge is a threefold level that lies clear of the other bands, so no split-off energy is given.", "Spins at the valence edge: the band's two branches lie within 1 meV of each other. Near Γ they part by 2αk, with a linear coefficient α of 0.09 eV Å along [0 1 0] and next to nothing across it. The spins keep mostly to one axis, along [1 0 0]. Their component along it makes up 96% of their squared length, with each direction of k weighted by its splitting squared. Rashba's pattern makes up 70% of the spins' squared length, with the same weights.", "Spins at the conduction edge: the band's two branches lie 28 meV apart. The edge lies 0.112 Å⁻¹ from Γ, where time reversal makes them meet, and 16 meV lower than the band there. The mean of the two branches is lower at the edge too, and without the coupling the edge already lies 0.07 Å⁻¹ from Γ. So it has been moved by something besides the splitting, and no linear coefficient describes it. Close to Γ the band's branches part by 2αk, with α of 0.30 eV Å along [1 0 0], 0.25 along [0 1 0], and next to nothing at right angles to both, which doesn't count as the edge's.", "The remaining notes are on the crystal's structure and ground state.", "The ground state's band edges weren't searched for again with spin–orbit coupling, so its gap with that may be too wide."]}, "run_times": {"this_property": ["r²SCAN single point (24 atoms, 18 k-points): 18 s on 4 vCPUs (AMD EPYC).", "r²SCAN single point (24 atoms, 60 k-points): 36 s on 16 vCPUs (Intel Xeon).", "r²SCAN single point with band energies, 3 runs (24 atoms, 18 k-points): from 31 s (bands at 15 k-points) to 55 s (bands at 36 k-points) on 16 vCPUs (Intel Xeon), summing to 2.2 min.", "r²SCAN+SOC single point with band energies (24 atoms, 18 k-points, with a search for the band edges over many further k-points): 3.5 min on 16 vCPUs (AMD EPYC).", "Together these used 1.7 vCPU-hours."]}}